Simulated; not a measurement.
{"title": "HF breaking the last C–Si back bond of (*Si)CF₃, on Si(100)-(2×1), with one F on each dimer atom (after 2 F₂)", "sort": "cleavage of the last back bond", "process": "chemical etching, by neutral molecules or atoms in a vacuum, with no ions, light or solvent", "equation": "(*Si)CF₃ + HF(g) → *SiF + CHF₃(g)", "notation": "A star marks an atom that is bound to the rest of the solid, a dot a dangling bond, and (g) one molecule or atom in the gas.", "surface": "Si(100)-(2×1), with one F on each dimer atom. C took the place of the reacting Si atom. The surface had already been through (*Si)₂(*SiF)CF + F₂(g) → (*Si)₂CF₂ + *SiF₂. Then came (*Si)₂CF₂ + F₂(g) → (*Si)CF₃ + *SiF. Each earlier step gave the lowest such product that a search found, whatever its barrier.", "molecules": ["HF, hydrogen fluoride"], "series": [{"series": "A molecule breaks one of a surface atom's bonds (the etchant: HF; the proton's relay: none; the surface: Si(100)-(2×1), with one F on each dimer atom; the site: 1; the atom's end groups at first: F; the reacting element: C; the kind of bond: one to the solid; the earlier steps' gas: F₂)", "what_changes": "the number of earlier steps on that atom, and where an atom has unlike bonds the one that breaks", "here": "2, (*Si)CF₃, bond to *Si (a back bond), with H going to the reacting atom"}, {"series": "A molecule breaks one of a surface atom's bonds (the etchant: HX; the proton's relay: none; the surface: Si(100)-(2×1), with one X on each dimer atom; the site: 1; the bond: to *Si (a back bond), with H going to the reacting atom; the atom's end groups: X₃; the atom's bonds to the solid: 1; the earlier steps: 2 × X₂; the reacting element: C)", "what_changes": "the halogen X", "here": "F"}], "method": {"slab": "The slab was cut from the bulk crystal, with 7 atomic layers and an H-capped back. The lowest 2 layers and their H are held. For this record DFT relaxed all but the 32 held atoms of the slab's 84 (Si₅₅CH₁₆F₁₂), in a periodic cell of 10.87 by 10.87 Å at 90° (1.18 nm²) that is 25 Å high. The cell's sides and the held atoms' places were set beforehand, with our DFT code, another plane-wave PAW code.", "dft": "Plane-wave PAW DFT in VASP 6.6.1, with a cutoff of 500 eV, a 2×2 mesh of k-points shifted from Γ by 0.5 and 0.5 of a step, Gaussian smearing of 0.01 eV and a dipole correction. Each gas is one molecule in a box, at the same cutoff. The PAW datasets are VASP's C_GW_new, F_GW_new, H_GW and Si, whose projectors are applied in real space on slabs. Structures were converged on r²SCAN+rVV10's own forces, to 0.03 eV/Å unless a doubt says otherwise, by our optimiser, in which a learned potential only chooses the next point. Each energy is then a single point from a fresh start, with its total moment held at a whole number. Where a closed shell on a slab had orbitals that polarise easily, or a narrow gap, a start with opposed moments was tried too, and a triplet if that won, if the gap was narrow or, in r²SCAN+rVV10, if one atom had filled and empty levels close together. A molecule with a small gap was tried at other total moments. Other methods began from r²SCAN+rVV10's moments, and on a slab kept an open shell's total. The lowest state is given, and that search can miss a lower one. The values in HSE06-D3(BJ), rev-vdW-DF2 and RPBE are such single points on r²SCAN+rVV10's structures, and not those methods' own minima or saddles. RPBE has no dispersion term, so can put a state that dispersion binds, as it does a large adsorbed molecule, far too high. Short launches in RPBE start each run, seed its spins, and print the charges of r²SCAN+rVV10's orbitals, which they then hold still. Their energies and forces, of which VASP can warn, aren't used. HSE06's exact exchange is on VASP's coarser grid (PRECFOCK = Fast), which by an estimate puts about 1% of such cases off by 0.02 to 0.05 eV, or over 10% of a small value.", "search": "Paths were searched with the potential PET-MAD (PET-MAD-S 1.6, learned from r²SCAN without spin), with D3(BJ) added. From 1 choice of reacting atoms it relaxed 108 poses with the bonds half made, tried to climb from 14 of them to saddles, and drove the bonds from 10 other starts, and found 18 paths, repeats included. 3 of the lowest paths were then tried in DFT. The record gives one that runs downhill from the gas if there is one, and otherwise the lowest, preferring those without side reactions. Each saddle has a negative curvature in DFT, and was followed down on both sides. A lower path, or another reaction altogether, may exist. Any barrier between the gas and the path's start wasn't searched for in DFT. Beside those counts, a second search from 34 new starts, with another learned potential, offered DFT one further path. The lowest product was also sought by a second search, from new starts.", "clusters": "A value “on a cluster” is the slab's in HSE06-D3(BJ), plus the named method's less HSE06-D3(BJ)'s on CH10F4Si4, which is cut from each structure around the reacting atoms, with H on its 9 cut bonds. A gas is its own cluster. Those runs are PySCF's, all-electron and scalar-relativistic (X2C), with density fitting and no counterpoise correction. The functionals are in x2c-TZVPPall with added diffuse functions, and the VV10 and rVV10 terms are evaluated on densities that were converged without them. CCSD(T) is on restricted Hartree–Fock orbitals in x2c-TZVPPall, with a frozen core, and without the empty natural orbitals that MP2 and HSE06 hardly fill. MP2 adds those orbitals and the step to x2c-QZVPPall with diffuse functions, without extrapolating. Whatever the cluster leaves out, such as most of a molecule's binding by dispersion, stays the hybrid's. As a test of the cut, the change from r²SCAN+rVV10 to HSE06-D3(BJ) in the barrier differs by 0.02 eV between cluster and slab, or 1% of that value. In six steps of deposition, ωB97M-V's values on a cluster lay a mean 0.07 eV (6%) from its values on the whole slab in our DFT code, mostly binding more, and 0.19 eV (25%) for one adsorption.", "zero_point_terms": "They are harmonic, from the vibrations of 10 atoms at and around the reacting bonds, with all the others held. DFT's are from central differences of 0.03 Å, which soften the turning of an X–H, so that a free H₂'s or HF's reads up to about 200i cm⁻¹. "}, "known_errors": ["Where 17 saddles from the same search were set against experiments, mostly for small molecules on silicon and metals, r²SCAN+rVV10's energy from the gas was off by 0.38 eV on average (70% of their mean size), and too low in 16. Against seven measured activation energies of eliminations from silanes, halodisilanes and germanes in the gas, r²SCAN+rVV10 with zero-point terms was off by 0.18 eV on average (8%), and missed our mark on the changes between like reactions (0.28 eV off, or about 100% of their mean size). On those molecules ωB97M-V (7%) and CCSD(T) (5%) met our marks. The highest step of one atom's removal didn't predict the measured activation energies of eight whole etches of Si and SiO₂, and missed our mark. Three of those, all by halogens or their atoms, had a stage for which no path to a stable product was found, and the other five were off by 0.8 eV on average (about 80%). These checks, and any counts of repeated searches, are from calculations in our DFT code, another code. The quickest 26 of 28 steps that were searched afresh in both codes had the same sort of outcome, though in one a search found only a part of the path. Their r²SCAN+rVV10 barriers and other energies differed by a mean 0.018 eV (under 2%), and by at most 0.05 eV but for two reaction energies (0.13 and 0.28 eV), whose searches probably found different products. The other 2 weren't compared.", "In a random 44 steps with a whole barrier, a harder search from another seed moved that by a mean 0.04 eV (3%), and lowered no highest saddle by over 0.05 eV, but in two it found only a barrier 0.3 or 0.5 eV (5 or 48%) higher. Of eight with a partial or stray path, it lowered one by 1.05 eV (75% of those barriers' mean). Of 11 with no barrier, it gave a saddle in one. ", "Energies are electronic ones, extrapolated to no smearing, with no zero-point, thermal or entropy terms and no spin–orbit coupling. They hold for this slab and coverage, and the slab's size wasn't varied for this case.", "A surface that earlier steps prepared may not be in its lowest form. ", "The earlier steps leave the group in a pit, where its neighbours' new atoms can press on it, and its leaving relieves that strain. "], "reacting_bonds": {"mechanism_searched": "The reacting C atom gains H, and the Si atom from which it parts gains F.", "site_and_mechanism": "directly", "bonds_to_form": ["C49–H86", "Si48–F85"], "bonds_to_break": ["H86–F85", "C49–Si48"]}, "outcome": "One saddle was found on the path.", "values": [{"quantity": "barrier", "definition": "The energy of the saddle less that of the adsorbed complex. The path itself starts 0.12 eV above the latter, and no barrier between those two was calculated.", "eV": {"r²SCAN+rVV10": 1.93, "CCSD(T) on a cluster": 2.24, "HSE06-D3(BJ)": 2.05, "rev-vdW-DF2": 1.76, "RPBE": 1.83, "ωB97M-V on a cluster": 2.06}, "agreement": "The slab's 3 methods with dispersion span 0.29 eV, or 15% of r²SCAN+rVV10's value.", "zero_point_term_to_add_eV": {"r²SCAN+rVV10": -0.11}}, {"quantity": "saddle's energy from the gas", "definition": "The energy of the saddle less that of the reactants apart. It's negative where the saddle lies below the gas's level.", "eV": {"r²SCAN+rVV10": 1.54, "CCSD(T) on a cluster": 2.0, "HSE06-D3(BJ)": 1.8, "rev-vdW-DF2": 1.47, "RPBE": 1.96, "ωB97M-V on a cluster": 1.8}, "agreement": "The slab's 3 methods with dispersion agree on the sign, and span 0.33 eV, or 21% of r²SCAN+rVV10's value. RPBE, without dispersion, has the same sign as r²SCAN+rVV10.", "zero_point_term_to_add_eV": {"r²SCAN+rVV10": -0.05}}, {"quantity": "reverse barrier", "definition": "The energy of the saddle less that of the path's end.", "eV": {"r²SCAN+rVV10": 3.29, "CCSD(T) on a cluster": 3.79, "HSE06-D3(BJ)": 3.53, "rev-vdW-DF2": 3.11, "RPBE": 3.69, "ωB97M-V on a cluster": 3.57}, "agreement": "The slab's 3 methods with dispersion span 0.42 eV, or 13% of r²SCAN+rVV10's value.", "zero_point_term_to_add_eV": {"r²SCAN+rVV10": -0.19}}, {"quantity": "largest rise", "definition": "Each method's own largest rise from one state to a later one, between the reactants and the products, among the states that it calculated. In r²SCAN+rVV10 it's from the adsorbed complex to the saddle.", "eV": {"r²SCAN+rVV10": 1.93, "CCSD(T) on a cluster": 2.24, "HSE06-D3(BJ)": 2.05, "rev-vdW-DF2": 1.76, "RPBE": 1.96, "ωB97M-V on a cluster": 2.06}, "agreement": "The slab's 3 methods with dispersion span 0.29 eV, or 15% of r²SCAN+rVV10's value.", "zero_point_term_to_add_eV": {"r²SCAN+rVV10": -0.11}}, {"quantity": "adsorption energy", "definition": "The energy of the adsorbed complex less that of the reactants apart. It's negative where the gas binds, before it reacts. Only places near the reacting sites were searched.", "eV": {"r²SCAN+rVV10": -0.39, "CCSD(T) on a cluster": -0.24, "HSE06-D3(BJ)": -0.25, "rev-vdW-DF2": -0.29, "RPBE": 0.12, "ωB97M-V on a cluster": -0.26}, "agreement": "The slab's 3 methods with dispersion agree on the sign, and span 0.14 eV, or 36% of r²SCAN+rVV10's value. RPBE, without dispersion, has the opposite sign to r²SCAN+rVV10.", "zero_point_term_to_add_eV": {"r²SCAN+rVV10": 0.06}}, {"quantity": "reaction energy", "definition": "The energy of the products apart less that of the reactants apart. It's negative where the step releases energy. The surface after was relaxed from this path's end, and may not be in its lowest form.", "eV": {"r²SCAN+rVV10": -1.39, "CCSD(T) on a cluster": -1.57, "HSE06-D3(BJ)": -1.51, "rev-vdW-DF2": -1.35, "RPBE": -1.96, "ωB97M-V on a cluster": -1.54}, "agreement": "The slab's 3 methods with dispersion agree on the sign, and span 0.16 eV, or 12% of r²SCAN+rVV10's value. RPBE, without dispersion, has the same sign as r²SCAN+rVV10.", "zero_point_term_to_add_eV": {"r²SCAN+rVV10": 0.12}}, {"quantity": "reaction energy before anything leaves", "definition": "The energy of the path's end less that of the reactants apart.", "eV": {"r²SCAN+rVV10": -1.76, "CCSD(T) on a cluster": -1.79, "HSE06-D3(BJ)": -1.73, "rev-vdW-DF2": -1.64, "RPBE": -1.74, "ωB97M-V on a cluster": -1.77}, "agreement": "The slab's 3 methods with dispersion agree on the sign, and span 0.12 eV, or 7% of r²SCAN+rVV10's value. RPBE, without dispersion, has the same sign as r²SCAN+rVV10.", "zero_point_term_to_add_eV": {"r²SCAN+rVV10": 0.14}}, {"quantity": "desorption energy of what leaves", "definition": "The energy of the products apart less that of the path's end. It includes the surface's relaxation afterwards, and no barrier to it was searched for.", "eV": {"r²SCAN+rVV10": 0.37, "CCSD(T) on a cluster": 0.22, "HSE06-D3(BJ)": 0.22, "rev-vdW-DF2": 0.29, "RPBE": -0.22, "ωB97M-V on a cluster": 0.23}, "agreement": "The slab's 3 methods with dispersion agree on the sign, and span 0.15 eV, or 41% of r²SCAN+rVV10's value. RPBE, without dispersion, has the opposite sign to r²SCAN+rVV10.", "zero_point_term_to_add_eV": {"r²SCAN+rVV10": -0.02}}], "rate_constants": {"about": "log₁₀ of rates in s⁻¹ over one saddle at one site, by harmonic transition-state theory. Each takes its method's energies, and r²SCAN+rVV10's quantum vibrations of the atoms that the zero-point terms cover, with those under 50 cm⁻¹ raised to that. The spread is that of the methods with dispersion. It isn't the whole error, since tunnelling, other paths, anharmonic motion and the other atoms' entropy are left out. None is given where a barrier is too low for the theory, or from a molecule that the method binds by under 3kT. They haven't been checked against measurements, and aren't rates of growth or etching.", "tables": [{"of": "From the gas over the saddle. It's for a free site and an ideal gas at 1 Torr, and holds while adsorbed molecules mostly desorb again. None is given where they would mostly fill the site.", "rates": [{"celsius": 25, "log10_per_second": {"r²SCAN+rVV10": -21.7, "CCSD(T) on a cluster": -29.5, "HSE06-D3(BJ)": -26.1, "rev-vdW-DF2": -20.6, "RPBE": -28.8, "ωB97M-V on a cluster": -26.1}, "spread_in_decades": 8.9}, {"celsius": 250, "log10_per_second": {"r²SCAN+rVV10": -11.0, "CCSD(T) on a cluster": -15.4, "HSE06-D3(BJ)": -13.5, "rev-vdW-DF2": -10.3, "RPBE": -15.0, "ωB97M-V on a cluster": -13.5}, "spread_in_decades": 5.1}, {"celsius": 600, "log10_per_second": {"r²SCAN+rVV10": -5.1, "CCSD(T) on a cluster": -7.8, "HSE06-D3(BJ)": -6.6, "rev-vdW-DF2": -4.8, "RPBE": -7.6, "ωB97M-V on a cluster": -6.7}, "spread_in_decades": 3.0}]}, {"of": "From the adsorbed complex over the saddle. The molecule can desorb instead, so this doesn't rank gases by how readily they react.", "rates": [{"celsius": 25, "log10_per_second": {"r²SCAN+rVV10": -18.1, "CCSD(T) on a cluster": -23.4, "HSE06-D3(BJ)": -20.3, "rev-vdW-DF2": -15.4, "RPBE": null, "ωB97M-V on a cluster": -20.5}, "spread_in_decades": 8.0}, {"celsius": 250, "log10_per_second": {"r²SCAN+rVV10": -4.9, "CCSD(T) on a cluster": -7.9, "HSE06-D3(BJ)": -6.1, "rev-vdW-DF2": -3.3, "RPBE": null, "ωB97M-V on a cluster": -6.2}, "spread_in_decades": 4.6}, {"celsius": 600, "log10_per_second": {"r²SCAN+rVV10": 2.1, "CCSD(T) on a cluster": null, "HSE06-D3(BJ)": null, "rev-vdW-DF2": 3.0, "RPBE": null, "ωB97M-V on a cluster": null}}]}, {"of": "Backwards from the path's end over the saddle. The molecule can desorb instead, so this doesn't rank gases by how readily they react.", "rates": [{"celsius": 25, "log10_per_second": {"r²SCAN+rVV10": -40.8, "CCSD(T) on a cluster": -49.2, "HSE06-D3(BJ)": -44.9, "rev-vdW-DF2": -37.7, "RPBE": null, "ωB97M-V on a cluster": -45.4}, "spread_in_decades": 11.5}, {"celsius": 250, "log10_per_second": {"r²SCAN+rVV10": -18.1, "CCSD(T) on a cluster": -22.9, "HSE06-D3(BJ)": -20.4, "rev-vdW-DF2": -16.3, "RPBE": null, "ωB97M-V on a cluster": -20.8}, "spread_in_decades": 6.6}, {"celsius": 600, "log10_per_second": {"r²SCAN+rVV10": -6.0, "CCSD(T) on a cluster": null, "HSE06-D3(BJ)": null, "rev-vdW-DF2": -4.9, "RPBE": null, "ωB97M-V on a cluster": null}}]}]}, "notes": ["A separate search over sites and conformers found no product of this equation alone that lies more than 0.05 eV below this path's."], "states": {"about": "All of these are r²SCAN+rVV10's, unless a key names another method. An atom's number is its place in the cell, and a bonded neighbour is any atom within about 1.3 times the sum of the covalent radii, which at a saddle can be a mere contact. Energies count from the surface before the step, with any arriving gas far away. An imaginary wavenumber is from DFT's curvature along a direction that the optimiser's model gave, so its size is roughly a lower limit. Stiff vibrations are the harmonic ones above 1300 cm⁻¹, of the atoms around the reacting bonds alone. A slab's gap and edges are those of the whole thin slab at its k-points, surface states and underside included, so they aren't the material's own. Those points omit Γ, so they can overstate even the slab's gap, and serve only to compare states. Where a molecule has no bound empty level, its LUMO is a state of its box. The dipole is the whole cell's, and is positive where its positive end is on top. Bader's charges are left out where their basins were doubtful, and on a slab with covalent bonds between like atoms, where their signs can mislead. Hirshfeld's are on another scale, and are usually several times smaller. ", "in_order": [{"state": "the surface before the step", "is": "a minimum", "lengths_Å": {"C49–Si48": 1.98}, "bonded_neighbours_Å": {"Si48": "C49 1.98, Si33 2.36, Si56 2.36, Si36 2.40", "C49": "F73 1.33, F81 1.37, F83 1.37, Si48 1.98"}, "hirshfeld_charges_e": {"Si48": 0.07, "C49": 0.18}, "gap_eV": {"r²SCAN+rVV10": 1.6, "HSE06-D3(BJ)": 2.06}, "band_edges_from_the_vacuum_eV": {"r²SCAN+rVV10": {"highest_filled": -6.85, "lowest_empty": -5.26}, "HSE06-D3(BJ)": {"highest_filled": -7.23, "lowest_empty": -5.17}}, "dipole_e_Å": -1.05}, {"state": "the arriving gas", "is": "a molecule of HF", "lengths_Å": {"H86–F85": 0.92}, "stiff_vibrations_per_cm": [4055], "bonded_neighbours_Å": {"F85": "H86 0.92", "H86": "F85 0.92"}, "hirshfeld_charges_e": {"F85": -0.22, "H86": 0.22}, "homo_lumo_gap_eV": {"r²SCAN+rVV10": 9.72, "HSE06-D3(BJ)": 10.73}}, {"state": "the adsorbed complex", "is": "a minimum off the path, the lowest that was found with the gas whole, which may lie at another site", "energy_eV": -0.39, "lengths_Å": {"H86–F85": 0.93, "H86–F80": 1.8, "F85–Si44": 3.05}, "stiff_vibrations_per_cm": [3791], "bonded_neighbours_Å": {"Si44": "Si52 2.36, Si53 2.36, Si37 2.37, Si40 2.37", "F80": "Si56 1.63", "F85": "H86 0.93", "H86": "F85 0.93"}, "hirshfeld_charges_e": {"Si44": 0.0, "F80": -0.16, "F85": -0.17, "H86": 0.17}, "gap_eV": {"r²SCAN+rVV10": 1.59, "HSE06-D3(BJ)": 2.06}, "dipole_e_Å": -0.91}, {"state": "the path's start", "is": "a minimum", "energy_eV": -0.26, "lengths_Å": {"C49–H86": 3.39, "Si48–F85": 3.89, "H86–F85": 0.93, "C49–Si48": 1.98}}, {"state": "the saddle", "is": "a saddle", "energy_eV": 1.54, "lengths_Å": {"C49–H86": 1.43, "Si48–F85": 2.36, "H86–F85": 1.13, "C49–Si48": 2.58}, "angles_deg": {"F85–H86–C49": 171, "Si48–C49–H86": 52, "H86–F85–Si48": 59, "C49–Si48–F85": 62}, "imaginary_wavenumber_per_cm": 870, "stiff_vibrations_per_cm": [1511], "bonded_neighbours_Å": {"Si48": "Si56 2.34, Si36 2.36, Si33 2.38", "C49": "F73 1.34, F83 1.35, F81 1.37", "F85": "H86 1.13", "H86": "F85 1.13"}, "hirshfeld_charges_e": {"Si48": 0.14, "C49": 0.2, "F85": -0.18, "H86": 0.04}, "gap_eV": {"r²SCAN+rVV10": 1.4, "HSE06-D3(BJ)": 1.87}, "dipole_e_Å": -1.13}, {"state": "the path's end", "is": "a minimum", "energy_eV": -1.76, "lengths_Å": {"C49–H86": 1.09, "Si48–F85": 1.61, "H86–F85": 3.34, "C49–Si48": 4.9}, "stiff_vibrations_per_cm": [1358, 1365, 3124], "bonded_neighbours_Å": {"Si48": "F85 1.61, Si56 2.34, Si33 2.35, Si36 2.40", "C49": "H86 1.09, F83 1.33, F73 1.33, F81 1.37", "F85": "Si48 1.61", "H86": "C49 1.09"}, "hirshfeld_charges_e": {"Si48": 0.18, "C49": 0.25, "F85": -0.18, "H86": 0.05}, "gap_eV": {"r²SCAN+rVV10": 1.57, "HSE06-D3(BJ)": 2.04}, "dipole_e_Å": -0.99}, {"state": "the surface after the step", "is": "a minimum", "lengths_Å": {"Si48–F85": 1.61}, "bonded_neighbours_Å": {"Si48": "F85 1.61, Si56 2.34, Si33 2.35, Si36 2.40", "F85": "Si48 1.61"}, "hirshfeld_charges_e": {"Si48": 0.18, "F85": -0.18}, "gap_eV": {"r²SCAN+rVV10": 1.56, "HSE06-D3(BJ)": 2.03}, "band_edges_from_the_vacuum_eV": {"r²SCAN+rVV10": {"highest_filled": -6.84, "lowest_empty": -5.28}, "HSE06-D3(BJ)": {"highest_filled": -7.21, "lowest_empty": -5.18}}, "dipole_e_Å": -1.05}, {"state": "the leaving gas", "is": "a molecule of CHF₃", "lengths_Å": {"C49–H86": 1.09}, "stiff_vibrations_per_cm": [1366, 1367, 3103], "bonded_neighbours_Å": {"C49": "H86 1.09, F83 1.34, F81 1.34, F73 1.34", "H86": "C49 1.09"}, "hirshfeld_charges_e": {"C49": 0.25, "H86": 0.06}, "homo_lumo_gap_eV": {"r²SCAN+rVV10": 9.82, "HSE06-D3(BJ)": 10.62}}]}, "structures": {"about": "Positions in Å of the reacting groups and the atoms that hold them, with the vacuum along +z. The minima and saddles are r²SCAN+rVV10's. The slab is periodic in its plane, so two bonded atoms may be printed a cell apart.", "the path's start": "Si33 -0.08 5.40 12.44; Si36 2.74 2.84 12.44; Si48 1.18 3.98 13.86; C49 1.30 5.20 15.42; Si56 0.39 2.06 14.99; F73 2.12 4.89 16.42; F81 1.53 6.51 15.11; F83 0.04 5.19 15.94; F85 2.70 2.33 17.04; H86 3.35 3.00 17.00", "the saddle": "Si33 -0.04 5.45 12.48; Si36 2.76 2.78 12.36; Si48 1.20 3.87 13.76; C49 1.13 5.37 15.85; Si56 0.36 2.04 14.95; F73 1.62 5.51 17.09; F81 1.33 6.58 15.23; F83 -0.21 5.24 15.98; F85 2.65 3.35 15.56; H86 1.98 4.26 15.59", "the path's end": "Si33 -0.07 5.41 12.41; Si36 2.73 2.84 12.40; Si48 1.14 3.96 13.81; C49 2.79 7.07 17.23; Si56 0.38 2.07 14.95; F73 2.99 7.97 18.18; F81 2.63 7.75 16.05; F83 1.66 6.42 17.48; F85 1.45 4.88 15.10; H86 3.63 6.38 17.14"}, "run_times": ["search for the lowest product with the learned potential PET-MAD and D3(BJ), 3 runs (82 to 86 atoms): 125 to 207 s each on 16 vCPUs (AMD EPYC, Intel Xeon).", "relaxations with the learned potential PET-MAD and D3(BJ) (84 atoms): 433 s on 8 vCPUs (AMD EPYC).", "search for the step's paths with the learned potential PET-MAD and D3(BJ) (86 atoms): 3,465 s on 16 vCPUs (AMD EPYC).", "starts for a second search with the learned potential PET-MAD and D3(BJ) (86 atoms): 342 s on 8 vCPUs (AMD EPYC).", "searches for saddles and their ends with a learned potential, and not DFT (86 atoms): 171 s on one shared H100.", "single points on a second search's paths with the learned potential PET-MAD and D3(BJ) (86 atoms): 56 s on 4 vCPUs (AMD EPYC).", "first guesses at the step's saddles with the learned potential PET-MAD and D3(BJ) (86 atoms): 486 s on 16 vCPUs (AMD EPYC).", "relaxations with a learned potential, and not DFT (81 atoms): 12 s on one shared H100.", "checks of the proposed structures with the learned potential PET-MAD and D3(BJ) (86 atoms): 31 s on 8 vCPUs (AMD EPYC).", "single points of a molecule or a capped cluster in HSE06-D3(BJ), ωB97M-V, r²SCAN+rVV10, in a triple-zeta basis, in PySCF, 7 runs (2 to 19 atoms): 10 to 139 s each on 8 vCPUs (AMD EPYC).", "CCSD(T) of a molecule or a capped cluster in a triple-zeta basis, with MP2 in a quadruple-zeta one, in PySCF, 4 runs (17 to 19 atoms): 416 to 1,004 s each on 16 vCPUs (AMD EPYC, Intel Xeon).", "CCSD(T) of a molecule or a capped cluster in a triple-zeta basis, with MP2 in a quadruple-zeta one, in PySCF, 3 runs (2 to 14 atoms): 10 to 82 s each on 8 vCPUs (AMD EPYC)."]}